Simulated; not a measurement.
{"formula": "ScRhIrAl", "space_group": "F-43m", "property": "relaxed structure and formation energy", "method": {"name": "r²SCAN", "program": "our DFT code", "known_error": "On alloys and other crystals with few anions or none in our tests, it missed measured formation enthalpies by 0.05 eV per atom and volumes by 1.5% on average. Its competing phases and elements may have used any of our builds. Put on one zero, their energies agreed within 0.13 meV per atom in nine of ten, but about one magnetic run in fifty ended in another state."}, "notes": ["A learned potential took the relaxation's first steps, and DFT finished it. No distortion of lower symmetry was looked for, except any that an order of spins or orbitals brings, so the crystal may be unstable against one.", "The values with spin–orbit coupling rest on a further run, with no atom moved. All the others leave it out. In our tests on six compounds, our DFT code and VASP differed by 0.01 eV per atom on average in the coupling's effect on the formation energy.", "The hull is built from a list of measured and predicted phases of these elements, in the same method. Most of those were relaxed by a learned potential and then loosely by DFT, which in a few left the potential's cell as it was.", "In our tests the cohesive energies of 22 transition metals missed by 0.4 eV per atom on average, and a compound carries its elements' errors in proportion.", "The states at the Fermi level are averaged over about 0.1 eV.", "The formation energy is relative to hcp Sc (ferromagnetic in r²SCAN, unlike the real metal; the moments lower that metal by about 40 meV per Sc atom), fcc Rh, fcc Ir and fcc Al.", "Our list of phases has no other structure of this formula, so none was compared."], "structure": {"cell": {"a": 6.194}, "sites": [["Sc", "4a", 0, 0, 0], ["Rh", "4c", 0.25, 0.25, 0.25], ["Ir", "4d", 0.75, 0.75, 0.75], ["Al", "4b", 0.5, 0.5, 0.5]], "relaxed_in": "r²SCAN", "before_relaxation": {"source": "a calculated one from the Alexandria database", "space_group": "F-43m", "cell": {"a": 6.239}, "sites": [["Sc", "4a", 0, 0, 0], ["Rh", "4c", 0.25, 0.25, 0.25], ["Ir", "4d", 0.75, 0.75, 0.75], ["Al", "4b", 0.5, 0.5, 0.5]]}}, "values": {"formation_energy_eV_per_atom": -1.132, "energy_above_hull_meV_per_atom": 13, "cohesive_energy_eV_per_atom": 6.18, "band_gap_eV": 0.0, "states_at_fermi_level_per_eV_per_atom": 0.09, "unenhanced_sommerfeld_coefficient_mJ_per_K2_per_mol_of_atoms": 0.21, "density_g_per_cm3": 10.26, "volume_Å3_per_atom": 14.85, "magnetic_order": "none", "formation_energy_with_spin_orbit_eV_per_atom": -1.118, "band_gap_with_spin_orbit_eV": 0.0, "states_at_fermi_level_with_spin_orbit_per_eV_per_atom": 0.09, "dimensions_of_bonding": 3, "is_polar": false, "nearest_neighbours_Å": {"Rh–Al": 2.68, "Sc–Ir": 2.68, "Sc–Rh": 2.68}, "neighbours": {"Sc": "4 Ir at 2.68 Å, 4 Rh at 2.68 Å and 6 Al at 3.10 Å", "Rh": "4 Sc at 2.68 Å, 4 Al at 2.68 Å and 6 Ir at 3.10 Å", "Ir": "4 Sc at 2.68 Å, 4 Al at 2.68 Å and 6 Rh at 3.10 Å", "Al": "4 Rh at 2.68 Å, 4 Ir at 2.68 Å and 6 Sc at 3.10 Å"}, "lowest_mixture_of_other_formulas": [{"formula": "RhAl", "space_group": "Pm-3m", "share_of_atoms": 0.5, "formation_energy_eV_per_atom": -1.167, "structure_is_from": "the Materials Project"}, {"formula": "ScIr", "space_group": "Pm-3m", "share_of_atoms": 0.5, "formation_energy_eV_per_atom": -1.122, "structure_is_from": "the Materials Project"}], "energy_above_that_mixture_meV_per_atom": 13}, "notes_on_the_results": {"notes": ["No lower state came from starting with parallel spins.", "It has no gap, as the valence and conduction bands overlap, by at least 0.69 eV.", "With spin–orbit coupling it has no gap, as the valence and conduction bands overlap by at least 0.40 eV. Without it there is none, as they overlap by at least 0.69 eV. The two overlaps come from different k-points, so a change in them needn't all be the coupling's."]}, "run_times": {"relaxation_and_ground_state": ["The learned potential PET-MAD, first guess at the structure, which DFT may not use (4 atoms): 13 s on 4 vCPUs (AMD EPYC).", "Our DFT code, r²SCAN single point, 4 runs (4 atoms): from 5 s (8×8×8 k-mesh, light settings) to 8 s (8×8×8 k-mesh, spin-polarised, light settings) on 4 vCPUs (AMD EPYC), summing to 25 s.", "Our DFT code, r²SCAN relaxation, 2 runs (4 atoms, 5 steps): 9 s (9×9×9 k-mesh) and 17 s (15×15×15 k-mesh) on 4 vCPUs (AMD EPYC).", "Our DFT code, r²SCAN single point with band energies, 3 runs (4 atoms, 9×9×9 k-mesh): from 5 s (bands at 10 k-points) to 12 s (bands at 376 k-points) on 4 vCPUs (AMD EPYC), summing to 26 s.", "Our DFT code, r²SCAN single point with density of states (4 atoms, 13×13×13 k-mesh): 10 s on 4 vCPUs (AMD EPYC).", "Our DFT code, r²SCAN+SOC single point with density of states (4 atoms, 13×13×13 k-mesh): 10 s on 16 vCPUs (AMD EPYC).", "Our DFT code, r²SCAN+SOC single point with band energies (4 atoms, 13×13×13 k-mesh, bands at 7 k-points): 18 s on 4 vCPUs (AMD EPYC).", "Together these used 11 vCPU-minutes."]}}